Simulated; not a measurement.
{"formula": "CaCuAs", "space_group": "P6_3/mmc", "property": "band gap under pressure", "method": {"name": "r²SCAN, from cells of slightly less and more volume with the shape and atoms relaxed, at 0 K", "program": "dft", "known_error": "In our tests of r²SCAN on nine mostly stiff crystals without moments, the gap's dE/d ln V was on average 1.0 eV from the measured one and its dE/dP 7 meV per GPa, though a soft crystal's error per GPa can be many times that."}, "caution": "Some of these results are doubtful; see the notes after them.", "structure": {"cell": {"a": 4.158, "c": 7.945}, "sites": [["Ca", "2a", 0, 0, 0], ["Cu", "2c", "1/3", "2/3", 0.25], ["As", "2d", "1/3", "2/3", 0.75]], "relaxed_in": "r²SCAN", "starting_structure": "a calculated one from the Materials Project"}, "values": {"gap_slope_with_pressure_meV_per_GPa": 0.8, "gap_slope_with_log_volume_eV": -0.05, "least_direct_gap_slope_with_log_volume_eV": -5.42, "hydrostatic_bulk_modulus_GPa": 66.7}, "ground_state": {"method": "r²SCAN", "program": "dft", "energy_above_hull_meV_per_atom": 0, "band_gap_eV": 0.12, "magnetic_order": "none"}, "notes_on_the_results": {"notes": ["With 1% less and more volume (steps of 0.01 in ln V), and the shape and atoms relaxed, the pressure changes by +0.68 and −0.65 GPa, which is a bulk modulus of 66.7 GPa. Each 1% of volume changes a by 0.22% and c by 0.56%.", "The r²SCAN gap changes by 0 meV when squeezed and by −1 meV when stretched, so dE/d ln V is −0.05 eV and dE/dP is 0.8 meV per GPa.", "The least direct gap changes by +54 meV when squeezed and by −54 meV when stretched, so its dE/d ln V is −5.42 eV and its dE/dP is 81.3 meV per GPa.", "A slope of under 1 eV in the volume is within the method's error, so even its sign is unsure.", "The remaining notes are on the crystal's structure and ground state.", "In r²SCAN, a gap as narrow as this crystal's is often half the real one, or less."]}, "run_times": {"this_property": ["r²SCAN relaxation in a fixed cell, 5 runs (6 atoms, 405 k-points, 1 step): 7 to 10 s each on 4 vCPUs (AMD EPYC), summing to 44 s.", "r²SCAN single point with band energies, 3 runs (6 atoms, 256 k-points, bands at 110 k-points): 13 s each on 4 vCPUs, summing to 39 s.", "Together these used 5.5 vCPU-minutes."]}}